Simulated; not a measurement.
{"formula": "Sc4Ru3Ir", "space_group": "I4/mmm", "property": "optical response and colour of a metal", "method": {"name": "r²SCAN", "program": "dft", "known_error": "In our tests on 21 metals, its reflectance near 633 nm missed the measured one by 4 percentage points in the median, but by 19 to 28 in copper, TiN and AuAl₂, and in an earlier test by 38 in VN."}, "notes": ["The spectrum is that of independent particles, without local fields or spin–orbit coupling. The free electrons' damping isn't calculated, but taken as 0.1 eV. The transitions between bands are smeared by 0.1 eV, and their lifetimes, which would smooth peaks and dips, are left out.", "A reflectance is a flat surface's at normal incidence, and the colour is that of its mirror reflection in daylight. They and ε are means over polarisations. The film is free-standing and has that mean ε, and the sunlight is AM1.5G. The sphere is far smaller than the wavelength, and a value for a range is a mean over photon energy. The dip is the lowest clear local minimum from 390 to 750 nm, and its place is only rough.", "The lowest plasmon is taken as the first energy at which ε₁ rises through zero with an ε₂ under 2, or under 5 if that zero is sharp. The strongest peak of energy loss can lie far higher. Over 8 eV ε₁ often grazes zero, so the plasmon can be many eV wide, and another zero could have counted. Its energy hasn't been tested against measurement."], "values": {"unscreened_plasma_energy_of_free_electrons_eV": 6.93, "least_unscreened_plasma_energy_over_polarisations_eV": 6.72, "polarisation_of_plasmon_and_onset": "none, as they are those of the mean ε", "lowest_plasmon_eV": 11.45, "interband_onset_eV": null, "reflectance_percent": {"450 nm": 40, "550 nm": 42, "633 nm": 37, "650 nm": 36}, "permittivity_at_633_nm": {"ε1": 4.2, "ε2": 10}, "dip_in_reflectance": {"wavelength_nm": 680, "reflectance_percent": 36}, "interband_ε2": {"0.5 eV": 32, "0.75 eV": 10, "1 eV": 4.8, "1.25 eV": 4.1, "1.5 eV": 5.2, "2 eV": 9.9, "3 eV": 12, "5 eV": 14}, "colour_CIELAB": {"L*": 70, "a*": -4, "b*": 1, "C*": 4}, "sunlight_absorbed_by_an_opaque_piece_percent": 40, "daylight_through_a_10_nm_film_percent": 34, "width_of_hyperbolic_range_eV": 0.0, "absorption_of_a_small_sphere_in_water_um2_per_um3": {"400 to 700 nm": 15, "700 to 1350 nm": 10}, "mean_interband_ε2_from_800_to_2500_nm": 9.0}, "structure": {"cell": {"a": 4.517, "c": 12.799}, "sites": [["Sc", "8g", 0, 0.5, 0.126], ["Ru", "2a", 0, 0, 0], ["Ru", "4e", 0, 0, 0.2497], ["Ir", "2b", 0, 0, 0.5]], "relaxed_in": "r²SCAN", "starting_structure": "a calculated one from the Alexandria database"}, "ground_state": {"method": "r²SCAN", "program": "dft", "energy_above_hull_meV_per_atom": 0, "magnetic_order": "none"}, "notes_on_the_results": {"notes": ["The free electrons' plasma energy is 6.93 eV (7.0 across c and 6.7 along c). The mean ε₁ first rises through zero at 1.74 eV, but with an ε₂ of 7.8 that is too damped to count as a plasmon. The lowest zero that is sharp, or has little loss, is the plasmon at 11.45 eV.", "Up to 8 eV, the mean ε₂ of the transitions between bands has a local peak of 21 at 4.2 eV. It is already over 1 at 0.3 eV, the lowest energy that is looked at, so no onset is given. A clear window, in which it stays under 1 just above the plasmon, is looked for only where the plasmon lies under 5 eV.", "Between 0.5 and 5 eV, a small sphere of it in water absorbs with its most prominent peak at 1.62 eV, where its cross-section for each volume is 25 μm² per μm³ and ε is −4.0 + 5.7i for the polarisation that absorbs most. By 5 eV that cross-section has risen further, to 37. The sphere's plasmon needs ε₁ near −3.5 and a small ε₂."]}, "run_times": {"this_property": ["r²SCAN single point with independent-particle optics (8 atoms, 512 k-points, 136 bands, k·p interpolation between the k-points): 2.2 min on 4 vCPUs (AMD EPYC)."]}}